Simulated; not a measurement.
{"formula": "Ti2MnPt", "space_group": "P4/mmm", "property": "magnetic ordering temperature, exchange couplings and magnons", "method": {"name": "r²SCAN linear response, with a classical Monte Carlo", "program": "The DFT code and UppASD 6.0.2"}, "notes": ["The spins are turned slightly, with all the electrons free to relax, and the energy is mapped on E = −Σ J e·e over pairs of unit vectors, so a positive J favours parallel spins.", "The response is on a k-mesh of 1,458 points, with 52 empty bands and a smearing of 0.1 eV.", "The Curie–Weiss temperature is much rougher than an ordering temperature, and can have the wrong sign where couplings compete.", "A coupling's neighbours are the number of such pairs that an atom of its first site has, on average.", "The values leave out spin–orbit coupling.", "The remaining notes are on the crystal's structure and ground state.", "r²SCAN can give a metal moments that are too large, or that the real one lacks, and can choose the wrong order."], "caution": "Some of these results are doubtful; see the notes after them.", "structure": {"cell": {"a": 4.299, "c": 3.29}, "sites": [["Ti", "2e", 0, 0.5, 0.5], ["Mn", "1a", 0, 0, 0], ["Pt", "1c", 0.5, 0.5, 0]], "relaxed_in": "r²SCAN", "starting_structure": "a calculated one from the Alexandria database"}, "values": {"curie_temperature_K": 1470, "mean_field_temperature_K": 1780, "curie_weiss_temperature_K": 1780, "model_keeps_the_order": true, "magnon_bandwidth_meV": 421, "mean_spins_within_spheres_μB": {"Mn": 2.96}, "chief_couplings": [{"pair": "Mn–Mn", "distance_Å": 3.29, "neighbours": 2, "J_meV": 65.0}, {"pair": "Mn–Mn", "distance_Å": 4.3, "neighbours": 4, "J_meV": 25.9}, {"pair": "Mn–Mn", "distance_Å": 5.41, "neighbours": 8, "J_meV": 12.4}, {"pair": "Mn–Mn", "distance_Å": 6.08, "neighbours": 4, "J_meV": 20.0}, {"pair": "Mn–Mn", "distance_Å": 6.58, "neighbours": 2, "J_meV": 6.0}, {"pair": "Mn–Mn", "distance_Å": 6.91, "neighbours": 8, "J_meV": 3.8}]}, "ground_state": {"method": "r²SCAN", "program": "dft", "energy_above_hull_meV_per_atom": 64, "magnetic_order": "ferrimagnetic"}, "notes_on_the_results": {"notes": ["In this calculation it is a metal. The moment on Ti (0.82 μB) counts as induced, and not as a spin.", "All of one atom's couplings add up to: Mn +459 meV. The model fades them out between 7 and 14 Å, and each sum is of the faded ones, though the chief couplings are given whole.", "In the model this order is stable against every small turn, so no spiral, canting or other order lies lower.", "The magnons are from linear spin-wave theory without anisotropy, and the stiffness D of ħω = Dq² is 4180 meV Å². That is an exchange stiffness A of 25 pJ/m. The stiffness is for the crystal's own net moment, which is 0.31 times the sum of the model's spins. With the two so far apart, neither stiffness is given as a value. The higher magnons would be broadened by the electrons' spin flips.", "The remaining notes are on the crystal's structure and ground state.", "Another structure of this formula, one from OQMD in space group P4/mmm too but with its atoms arranged differently, lies 43 meV per atom below the crystal."]}, "run_times": {"this_property": ["r²SCAN single point (4 atoms, 250 k-points, spin-polarised, light settings): 10 s on 4 vCPUs (Intel Xeon).", "r²SCAN single point with exchange couplings (4 atoms, 1,458 k-points, spin-polarised): 13 min on 4 vCPUs (Intel Xeon).", "UppASD, classical Heisenberg Monte Carlo temperature scan with the model's ground state and spin waves (1 spin and 106 couplings per cell, supercells of some thousands of spins): 25 s on 16 vCPUs (AMD EPYC).", "Together these used 58 vCPU-minutes."]}}